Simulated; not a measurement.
{"formula": "Zr3Cu2", "space_group": "I4/mmm", "property": "Bader charges", "method": {"name": "r²SCAN, with Bader's analysis of the density", "program": "our DFT code", "known_error": "In our tests on over 100 crystals, our DFT code's and VASP's mean charges of an element differed by 0.01 e in the median, and by about 0.3 e at most, in perchlorates, where our DFT code's match a calculation with all the electrons."}, "notes": ["Sites are numbered by element in the order of the structure's list, and are given only where an element's atoms differ by 0.05 e or more.", "A Bader charge is not an oxidation state: in a salt it's usually smaller, and in an alloy it also counts how the atoms share the space.", "Our own script averages the atoms' charges, and gives any maximum of the density on a bond between two like atoms of a non-metal or metalloid to those atoms.", "Electrons between the atoms, as in an electride, count as an atom's unless the density has a maximum there."], "values": {"mean_charges_e": {"Zr": 0.5, "Cu": -0.75}, "charges_of_unlike_sites_e": {"Zr1": 0.27, "Zr2": 0.61}, "mean_basin_volumes_Å3": {"Zr": 19.8, "Cu": 16.4}}, "structure": {"cell": {"a": 3.269, "c": 17.27}, "sites": [["Zr", "2a", 0, 0, 0], ["Zr", "4e", 0, 0, 0.3758], ["Cu", "4e", 0, 0, 0.2152]], "relaxed_in": "r²SCAN", "starting_structure": "a calculated one from the Alexandria database"}, "ground_state": {"method": "r²SCAN", "program": "our DFT code", "energy_above_hull_meV_per_atom": 64, "magnetic_order": "none"}, "run_times": {"this_property": ["Our DFT code, r²SCAN single point with Bader charges (5 atoms, 1,125 k-points): 19 s on 4 vCPUs (AMD EPYC)."]}}